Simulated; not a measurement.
{"formula": "C7H4EuO5P", "space_group": "Pna2_1", "property": "Mössbauer parameters", "of": {"nucleus": "151Eu"}, "method": {"name": "r²SCAN+rVV10", "program": "dft", "known_error": "In our tests its isomer shifts missed 26 measured ones by 1.3 mm/s on average, of a range of 14."}, "notes": ["The parameters are for atoms at rest. Velocities are for the γ ray of 21.54 keV. The coupling is eQVzz, for the ground level's tabulated quadrupole moment Q of +903 mb (Stone, IAEA, INDC(NDS)-0833, 2021).", "The isomer shift is against EuF₃, from the density at the nucleus by a straight line that is fitted to the measured shifts of 26 sites. It spreads the shifts of Eu(II) about half as widely again as they are measured. For Eu(III) it has held only in oxides and a fluoride. Beside Cl and Br, r²SCAN left that ion partly divalent, and its shift 4 mm/s too low. We haven't compared this nucleus's calculated couplings with measured ones.", "Spin–orbit coupling is left out, which can move the gradients at and beside Eu. In our tests it moved some heavy elements' by next to nothing, and Bi's in Bi₂Se₃ by over half.", "The gradients are those of the magnetic state, whose order, uneven filling of the orbitals or slight distortion can give a site a gradient or an asymmetry that the structure's symmetry forbids.", "The line was fitted to shifts from −13.6 to +0.8 mm/s, so one outside that range may be further off.", "The remaining notes are on the crystal's structure and ground state.", "r²SCAN puts Eu's filled 4f levels too high, which narrows the gap of a compound of divalent Eu or closes it, and its volume can be 5% too small. It also binds trivalent Eu too weakly, by about 0.6 eV for each Eu atom beyond its usual error, in our test against measurement.", "Beside the open 4f shell of trivalent Ce, Eu or Yb, the gap in r²SCAN+rVV10 usually opens at the 4f levels, and was 4 to 8 times too narrow in our tests on five oxides.", "r²SCAN+rVV10 can choose the wrong magnetic order, or give one to a crystal that really has none."], "caution": "The crystal's structure or ground state is in some doubt; see the notes after the results.", "structure": {"cell": {"a": 20.193, "b": 5.594, "c": 7.064}, "sites": [["Eu", "4a", 0.0263, 0.141, -0.0171], ["H", "4a", 0.1483, 0.8923, 0.3987], ["H", "4a", 0.1822, 0.6176, 0.5632], ["H", "4a", 0.1964, 0.0455, 0.0535], ["H", "4a", 0.2307, 0.3191, 0.9041], ["C", "4a", 0.133, 0.6368, 0.9793], ["C", "4a", 0.1573, 0.2606, 0.4815], ["C", "4a", 0.1822, 0.0341, 0.4384], ["C", "4a", 0.2013, 0.4442, 0.524], ["C", "4a", 0.2062, 0.677, 0.9812], ["C", "4a", 0.2309, 0.9036, 0.0206], ["C", "4a", 0.2502, 0.4922, 0.9412], ["P", "4a", 0.0692, 0.3024, 0.4832], ["O", "4a", 0.0414, 0.1598, 0.6525], ["O", "4a", 0.042, 0.1679, 0.3095], ["O", "4a", 0.0537, 0.5671, 0.4877], ["O", "4a", 0.1115, 0.4251, 0.9692], ["O", "4a", 0.0968, 0.8197, 0.9884]], "relaxed_in": "r²SCAN+rVV10", "starting_structure": "a measured one from the Crystallography Open Database"}, "values": {"sites": {"Eu": {"isomer_shift_mm_per_s": 1.1, "quadrupole_coupling_mm_per_s": null}}}, "ground_state": {"method": "r²SCAN+rVV10", "program": "dft", "energy_above_hull_meV_per_atom": 197, "magnetic_order": "ferromagnetic", "kind_of_order_is_decided_in_this_method": false}, "notes_on_the_results": {"notes": ["At Eu the calculation gives a quadrupole coupling eQVzz of +11.70 mm/s, from Vzz = +9.31 at 59° to its shortest bond (to O) and η = 0.20, with Vzz in 10²¹ V/m².", "No quadrupole coupling is given as a value, since the f shell isn't half full, and this calculation can't be relied on for which of its orbitals are filled.", "No hyperfine field is given, since in our tests at Eu and Gd its contact part was 3 to 8 times the whole measured field.", "The remaining notes are on the crystal's structure and ground state.", "The crystal's relaxation moved far from the starting structure.", "Its Eu has a moment of about 6 μB, which marks it as trivalent, or nearly so. The real trivalent ion has no moment in its ground state, since its orbital moment, which is left out here, cancels its spin. r²SCAN+rVV10 also puts its one empty majority-spin 4f level at or just above the Fermi level, which closes any real gap or makes it far too narrow.", "The magnetic order is undecided, since the lowest states are too close to rank with confidence."]}, "run_times": {"this_property": ["r²SCAN+rVV10 single point with electric field gradients (72 atoms, 48 k-points, spin-polarised): 7.0 min on 16 vCPUs (AMD EPYC)."]}}